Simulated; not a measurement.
{"title": "Dissociative adsorption, on bare Cu(110): NH₃ dissociates at a bond to H", "sort": "dissociative adsorption", "process": "Steps of this sort occur in chemical vapour and atomic layer deposition. These molecules and this surface are one of many combinations that were calculated for comparison, and need not be a working process.", "equation": "NH₃ → NH₂* + H*", "notation": "A star marks what is bound to the surface.", "surface": "bare Cu(110)", "molecules": ["NH₃, ammonia"], "series": [{"series": "on several surfaces: NH₃ dissociates at a bond to H", "what_changes": "the surface", "here": "bare Cu(110)"}, {"series": "on bare Cu(110): HY dissociates at a bond to H", "what_changes": "the molecule HY", "here": "NH₃"}], "method": {"slab": "The slab was cut from the bulk crystal, with 6 atomic layers. The lowest 2 are held at the bulk's places. The cell has r²SCAN+rVV10's own lattice constants. For this record DFT relaxed all but the 24 held atoms of the slab's 72 (Cu₇₂), in a periodic cell of 10.07 by 10.68 Å at 90° (1.08 nm²) that is 22.5 Å high.", "dft": "Plane-wave PAW DFT in our DFT code, with a cutoff of 510 eV (around which the plane waves fade out), a 4×4 mesh of k-points shifted from Γ by 0.5 and 0.5 of a step, Gaussian smearing of 0.2 eV and a dipole correction. Each gas is one molecule in a box, at the same cutoff. Structures were converged on r²SCAN+rVV10's own forces, to 0.03 eV/Å unless a doubt says otherwise, by our optimiser, in which a learned potential only chooses the next point. Each energy is then a single point with a search for lower electronic states, magnetic ones included. The values in rev-vdW-DF2 and RPBE are such single points on r²SCAN+rVV10's structures, and not those methods' own minima or saddles. RPBE has no dispersion term, so can put a state that dispersion binds, as it does a large adsorbed molecule, far too high.", "search": "Paths were searched with the potential PET-MAD (PET-MAD-S 1.6, learned from r²SCAN without spin), with D3(BJ) added. From 8 choices of reacting atoms it relaxed 218 poses with the bonds half made, tried to climb from 30 of them to saddles, and drove the bonds from 20 other starts, and found 30 paths, repeats included. The choices were of these sorts: over one Cu atom; with the molecule's H brought to a Cu atom bonded to seven Cu, and its N to a Cu atom bonded to seven Cu; with the molecule's H brought to a Cu atom bonded to seven Cu, and its N to a Cu atom bonded to eleven Cu; with the molecule's H brought to a Cu atom bonded to eleven Cu, and its N to a Cu atom bonded to seven Cu; with the molecule's H brought to a Cu atom bonded to eleven Cu, and its N to a Cu atom bonded to eleven Cu. A second learned potential made 149 further searches for saddles and relaxed 200 poses of the adsorbed gas. 7 of the lowest paths were then tried in DFT. The record gives one that runs downhill from the gas if there is one, and otherwise the lowest, preferring those without side reactions. Each saddle has a negative curvature in DFT, and was followed down on both sides. A lower path, or another reaction altogether, may exist. Any barrier between the gas and the path's start wasn't searched for in DFT.", "zero_point_terms": "They are harmonic, from the vibrations of 6 atoms at and around the reacting bonds, with all the others held. Each is for r²SCAN+rVV10's own states, and needn't suit a method whose value is between others.", "warnings": "The optimiser's points go through the program's interface for dynamics, which can warn of a trajectory's energy whenever the search jumps to an unrelated structure. A real change of electronic state at a given structure shows against its single point, and is then listed as a doubt."}, "known_errors": ["This sort of step missed our check against measurements. Against 10 barriers from the gas to the dissociation of H₂, CH₄ and NH₃ on elemental metals, derived from experiments, r²SCAN+rVV10 was off by 0.34 eV on average (55% of their mean size), and too low in 9. Of 24 differences over 0.3 eV between those cases, r²SCAN+rVV10 had the right sign in 24, and was off by 0.26 eV (35%) on average. Most of the references are for a rigid face, where ours relaxes. That of H₂ on Ru is on the way in from the gas, where ours is a later saddle. No precursor was checked.", "In 97 random steps of this kind, searched with one potential, a second search with twice the tries found a path more than 0.1 eV lower, or one with no barrier, in 16, where barriers averaged 0.9 eV. Three slower ones hadn't ended, and neither search can find a mechanism that wasn't among its routes.", "On our structures, mostly of non-metals, VASP's single points repeated 133 of r²SCAN+rVV10's barriers to 0.008 eV on average (1% of their mean size), and 159 reaction energies to 0.012 eV (1%). A finer k-mesh moved such values by under 0.01 eV on average (under 1%), and by 0.17 eV at most.", "Energies are electronic ones, extrapolated to no smearing, with no zero-point, thermal or entropy terms and no spin–orbit coupling. They hold for this slab and coverage, and the slab's size wasn't varied for this case."], "reacting_bonds": {"site_and_mechanism": "with the molecule's H brought to a Cu atom bonded to seven Cu, and its N to a Cu atom bonded to seven Cu", "bonds_to_break": ["H74–N73"], "pairs_that_the_search_drew_together": ["H74–Cu67", "N73–Cu70"]}, "outcome": "One saddle was found on the path.", "values": [{"quantity": "barrier", "definition": "The energy of the saddle less that of the path's start.", "eV": {"r²SCAN+rVV10": 1.42, "rev-vdW-DF2": 1.43, "RPBE": 1.57}, "agreement": "The slab's 2 methods with dispersion span 0.01 eV, or 1% of r²SCAN+rVV10's value.", "zero_point_term_to_add_eV": {"r²SCAN+rVV10": -0.18}}, {"quantity": "saddle's energy from the gas", "definition": "The energy of the saddle less that of the reactants apart. It's negative where the saddle lies below the gas's level.", "eV": {"r²SCAN+rVV10": 0.4, "rev-vdW-DF2": 0.57, "RPBE": 1.15}, "agreement": "The slab's 2 methods with dispersion agree on the sign, and span 0.17 eV, or 42% of r²SCAN+rVV10's value. RPBE, without dispersion, has the same sign as r²SCAN+rVV10.", "zero_point_term_to_add_eV": {"r²SCAN+rVV10": -0.09}}, {"quantity": "reverse barrier", "definition": "The energy of the saddle less that of the path's end.", "eV": {"r²SCAN+rVV10": 1.16, "rev-vdW-DF2": 1.02, "RPBE": 1.04}, "agreement": "The slab's 2 methods with dispersion span 0.14 eV, or 12% of r²SCAN+rVV10's value.", "zero_point_term_to_add_eV": {"r²SCAN+rVV10": -0.03}}, {"quantity": "adsorption energy", "definition": "The energy of the path's start less that of the reactants apart. It's negative where the gas binds, before it reacts. Only places near the reacting sites were searched.", "eV": {"r²SCAN+rVV10": -1.02, "rev-vdW-DF2": -0.86, "RPBE": -0.42}, "agreement": "The slab's 2 methods with dispersion agree on the sign, and span 0.16 eV, or 16% of r²SCAN+rVV10's value. RPBE, without dispersion, has the same sign as r²SCAN+rVV10.", "zero_point_term_to_add_eV": {"r²SCAN+rVV10": 0.1}}, {"quantity": "reaction energy", "definition": "The energy of the path's end less that of the reactants apart. It's negative where the step releases energy. The product is the minimum in which this path ends, and may not be the lowest.", "eV": {"r²SCAN+rVV10": -0.75, "rev-vdW-DF2": -0.44, "RPBE": 0.11}, "agreement": "The slab's 2 methods with dispersion agree on the sign, and span 0.31 eV, or 41% of r²SCAN+rVV10's value. RPBE, without dispersion, has the opposite sign to r²SCAN+rVV10.", "zero_point_term_to_add_eV": {"r²SCAN+rVV10": -0.06}}, {"quantity": "reaction energy to the lowest product found", "definition": "The same equation's energy, to the lowest product of a separate search over sites and conformers, which a learned potential proposed and DFT relaxed. No path to that product was calculated. This case's series take this value. Its route or site, before it relaxed: over one Cu atom. In it N73 is bonded to H76, H75, Cu66 and Cu69; H74 is bonded to Cu68 and Cu65.", "eV": {"r²SCAN+rVV10": -0.98, "rev-vdW-DF2": -0.66, "RPBE": -0.09}, "agreement": "The slab's 2 methods with dispersion agree on the sign, and span 0.32 eV, or 33% of r²SCAN+rVV10's value. RPBE, without dispersion, has the same sign as r²SCAN+rVV10."}], "rate_constants": {"about": "log₁₀ of rates in s⁻¹ over one saddle at one site, by harmonic transition-state theory. Each takes its method's energies, and r²SCAN+rVV10's quantum vibrations of the atoms that the zero-point terms cover, with those under 50 cm⁻¹ raised to that. The spread is that of the methods with dispersion. It isn't the whole error, since tunnelling, other paths, anharmonic motion and the other atoms' entropy are left out. None is given where a barrier is too low for the theory, or from a molecule that the method binds by under 3kT. They haven't been checked against measurements, and aren't rates of growth or etching.", "tables": [{"of": "From the gas over the saddle. It's for a free site and an ideal gas at 1 Torr, and holds while adsorbed molecules mostly desorb again. None is given where they would mostly fill the site.", "rates": [{"celsius": 200, "log10_per_second": {"r²SCAN+rVV10": null, "rev-vdW-DF2": -2.7, "RPBE": -8.8}}, {"celsius": 300, "log10_per_second": {"r²SCAN+rVV10": -0.2, "rev-vdW-DF2": -1.7, "RPBE": -6.8}, "spread_in_decades": 1.5}, {"celsius": 400, "log10_per_second": {"r²SCAN+rVV10": 0.3, "rev-vdW-DF2": -1.0, "RPBE": -5.3}, "spread_in_decades": 1.3}]}, {"of": "From the path's start over the saddle. The molecule can desorb instead, so this doesn't rank gases by how readily they react.", "rates": [{"celsius": 100, "log10_per_second": {"r²SCAN+rVV10": -4.8, "rev-vdW-DF2": -5.0, "RPBE": -6.9}, "spread_in_decades": 0.2}, {"celsius": 200, "log10_per_second": {"r²SCAN+rVV10": -1.3, "rev-vdW-DF2": -1.5, "RPBE": -2.9}, "spread_in_decades": 0.2}, {"celsius": 300, "log10_per_second": {"r²SCAN+rVV10": 1.1, "rev-vdW-DF2": 0.9, "RPBE": -0.3}, "spread_in_decades": 0.2}, {"celsius": 400, "log10_per_second": {"r²SCAN+rVV10": 2.7, "rev-vdW-DF2": 2.6, "RPBE": 1.5}, "spread_in_decades": 0.1}]}, {"of": "Backwards from the path's end over the saddle.", "rates": [{"celsius": 100, "log10_per_second": {"r²SCAN+rVV10": -2.6, "rev-vdW-DF2": -0.8, "RPBE": -1.1}, "spread_in_decades": 1.8}, {"celsius": 200, "log10_per_second": {"r²SCAN+rVV10": 0.6, "rev-vdW-DF2": 2.1, "RPBE": 1.9}, "spread_in_decades": 1.5}, {"celsius": 300, "log10_per_second": {"r²SCAN+rVV10": 2.8, "rev-vdW-DF2": 4.0, "RPBE": 3.8}, "spread_in_decades": 1.2}, {"celsius": 400, "log10_per_second": {"r²SCAN+rVV10": 4.3, "rev-vdW-DF2": 5.3, "RPBE": 5.2}, "spread_in_decades": 1.0}]}]}, "states": {"about": "All of these are r²SCAN+rVV10's, unless a key names another method. An atom's number is its place in the cell, and a bonded neighbour is any atom within about 1.3 times the sum of the covalent radii, which at a saddle can be a mere contact. Energies count from the surface before the step, with any arriving gas far away. An imaginary wavenumber is from DFT's curvature along a direction that the optimiser's model gave, so its size is a lower limit. Stiff vibrations are the harmonic ones above 1300 cm⁻¹, of the atoms around the reacting bonds alone. Where a molecule has no bound empty level, its LUMO is a state of its box. A d band's centre is taken from 10 eV below the Fermi level to 5 eV above. The dipole is the whole cell's, and is positive where its positive end is on top.", "in_order": [{"state": "the surface before the step", "is": "a minimum", "bonded_neighbours_Å": {"Cu67": "Cu47 2.45, Cu59 2.46, Cu58 2.46, Cu56 2.46, Cu55 2.46, Cu70 2.52, Cu64 2.52", "Cu70": "Cu38 2.45, Cu49 2.46, Cu58 2.46, Cu50 2.46, Cu59 2.46, Cu67 2.52, Cu61 2.52"}, "bader_charges_e": {"Cu67": 0.0, "Cu70": 0.0}, "work_function_eV": 4.54, "d_band_centres_from_the_fermi_level_eV": {"Cu67": -2.46, "Cu70": -2.46}, "dipole_e_Å": -0.02}, {"state": "the arriving gas", "is": "a molecule of NH₃", "lengths_Å": {"H74–N73": 1.01}, "stiff_vibrations_per_cm": [1669, 1671, 3472, 3592, 3593], "bonded_neighbours_Å": {"N73": "H75 1.01, H74 1.01, H76 1.01", "H74": "N73 1.01"}, "bader_charges_e": {"N73": -1.05, "H74": 0.35}, "homo_lumo_gap_eV": {"r²SCAN+rVV10": 6.23}}, {"state": "the path's start", "is": "a minimum", "energy_eV": -1.02, "lengths_Å": {"H74–N73": 1.02, "H74–Cu67": 3.03, "N73–Cu70": 2.04}, "stiff_vibrations_per_cm": [1639, 1643, 3432, 3550, 3557], "bonded_neighbours_Å": {"Cu67": "Cu47 2.42, Cu56 2.44, Cu55 2.44, Cu59 2.46, Cu58 2.46, Cu64 2.48, Cu70 2.55", "Cu70": "N73 2.04, Cu38 2.49, Cu49 2.51, Cu50 2.51, Cu58 2.51, Cu59 2.51, Cu61 2.55, Cu67 2.55", "N73": "H75 1.02, H76 1.02, H74 1.02, Cu70 2.04", "H74": "N73 1.02"}, "bader_charges_e": {"Cu67": -0.03, "Cu70": 0.19, "N73": -1.09, "H74": 0.39, "sum over the atoms from the gas": 0.1}, "work_function_eV": 3.71, "dipole_e_Å": 0.46}, {"state": "the saddle", "is": "a saddle", "energy_eV": 0.4, "lengths_Å": {"H74–N73": 1.61, "H74–Cu67": 1.52, "N73–Cu70": 2.0}, "imaginary_wavenumber_per_cm": 1171, "stiff_vibrations_per_cm": [1525, 1736, 3450, 3553], "bonded_neighbours_Å": {"Cu67": "H74 1.52, N73 2.03, Cu64 2.46, Cu56 2.47, Cu55 2.47, Cu47 2.47, Cu59 2.53, Cu58 2.53, Cu70 2.53", "Cu70": "N73 2.00, Cu50 2.50, Cu49 2.50, Cu38 2.52, Cu67 2.53, Cu59 2.54, Cu58 2.54, Cu61 2.54", "N73": "H76 1.02, H75 1.02, Cu70 2.00, Cu67 2.03", "H74": "Cu67 1.52"}, "bader_charges_e": {"Cu67": 0.18, "Cu70": 0.21, "N73": -1.07, "H74": 0.02, "sum over the atoms from the gas": -0.27}, "work_function_eV": 4.07, "dipole_e_Å": 0.24}, {"state": "the path's end", "is": "a minimum", "energy_eV": -0.75, "lengths_Å": {"H74–N73": 2.87, "H74–Cu67": 1.64, "N73–Cu70": 1.9}, "stiff_vibrations_per_cm": [1401, 1531, 3486, 3577], "bonded_neighbours_Å": {"Cu67": "H74 1.64, N73 1.98, Cu64 2.48, Cu56 2.57, Cu55 2.57, Cu70 2.61, Cu59 2.63, Cu58 2.63, Cu47 2.67", "Cu70": "N73 1.90, Cu49 2.49, Cu50 2.49, Cu38 2.49, Cu61 2.50, Cu58 2.52, Cu59 2.52, Cu67 2.61", "N73": "H76 1.01, H75 1.01, Cu70 1.90, Cu67 1.98", "H74": "Cu64 1.60, Cu67 1.64"}, "bader_charges_e": {"Cu67": 0.37, "Cu70": 0.24, "N73": -1.18, "H74": -0.27, "sum over the atoms from the gas": -0.71}, "work_function_eV": 4.34, "dipole_e_Å": 0.07, "other_bonds_since_the_reactants": "Cu64–H74 and Cu67–N73 formed"}]}, "structures": {"about": "Positions in Å of the reacting groups and the atoms that hold them, with the vacuum along +z. The slab is periodic in its plane, so two bonded atoms may be printed a cell apart. The minima and saddles are r²SCAN+rVV10's.", "the path's start": "Cu38 5.03 0.00 9.82; Cu47 2.52 0.00 9.76; Cu49 6.29 -1.78 11.08; Cu50 6.29 1.78 11.08; Cu55 1.25 -1.79 11.08; Cu56 1.25 1.79 11.08; Cu58 3.77 -1.78 11.08; Cu59 3.77 1.78 11.08; Cu61 7.58 0.00 12.18; Cu64 0.00 0.00 12.22; Cu67 2.48 0.00 12.18; Cu70 5.03 0.00 12.31; N73 5.05 -0.01 14.35; H74 4.11 -0.01 14.73; H75 5.53 -0.83 14.70; H76 5.53 0.82 14.70", "the saddle": "Cu38 5.04 0.00 9.81; Cu47 2.52 0.00 9.78; Cu49 6.29 -1.77 11.09; Cu50 6.29 1.77 11.09; Cu55 1.26 -1.79 11.07; Cu56 1.26 1.79 11.07; Cu58 3.78 -1.80 11.03; Cu59 3.78 1.80 11.03; Cu61 7.55 0.00 12.22; Cu64 0.03 0.00 12.26; Cu67 2.48 0.00 12.25; Cu70 5.01 0.00 12.33; N73 3.72 0.00 13.86; H74 2.12 0.00 13.72; H75 3.76 -0.83 14.45; H76 3.76 0.82 14.45", "the path's end": "Cu38 5.04 0.00 9.80; Cu47 2.52 0.00 9.82; Cu49 6.29 -1.78 11.06; Cu50 6.29 1.78 11.06; Cu55 1.27 -1.77 11.07; Cu56 1.27 1.77 11.07; Cu58 3.77 -1.77 11.05; Cu59 3.77 1.77 11.05; Cu61 7.55 0.00 12.19; Cu64 0.00 0.00 12.24; Cu67 2.46 0.00 12.49; Cu70 5.06 0.00 12.29; N73 3.94 0.00 13.81; H74 1.10 0.00 13.40; H75 3.95 -0.82 14.41; H76 3.95 0.82 14.41"}, "run_times": ["search for the step's paths with the learned potential PET-MAD and D3(BJ) (76 atoms): 1,620 s on 16 vCPUs (AMD EPYC).", "first guesses at the step's saddles with the learned potential PET-MAD and D3(BJ) (76 atoms): 247 s on 16 vCPUs (AMD EPYC).", "searches for saddles and their ends with a learned potential, and not DFT, 3 runs (76 atoms): 13 to 115 s each on one shared H100.", "turning groups about their bonds, with no energies: 2 s on 4 vCPUs (AMD EPYC).", "relaxations with a learned potential, and not DFT, 2 runs (76 atoms): 21 to 31 s each on one shared H100.", "checks of the proposed structures with the learned potential PET-MAD and D3(BJ), 2 runs (76 atoms): 20 to 60 s each on 8 vCPUs (AMD EPYC, Intel Xeon).", "r²SCAN+rVV10 relaxation in our DFT code, with the learned potential PET-MAD choosing the steps, 7 runs (72 to 76 atoms): 104 to 814 s each on 16 vCPUs (AMD EPYC, Intel Xeon).", "r²SCAN+rVV10 single point in our DFT code, with a search for lower electronic states, 10 runs (72 to 76 atoms): 551 to 1,665 s each on 16 vCPUs (AMD EPYC, Intel Xeon, Intel Xeon 6975P-C).", "r²SCAN+rVV10 relaxation of a molecule in our DFT code, with the learned potential PET-MAD choosing the steps (4 atoms): 14 s on 8 vCPUs (AMD EPYC).", "r²SCAN+rVV10 single point of a molecule in our DFT code, with a search for lower electronic states (4 atoms): 14 s on 8 vCPUs (AMD EPYC).", "r²SCAN+rVV10 search for saddles and their ends in our DFT code, with the learned potential PET-MAD choosing the steps (76 atoms): 3,066 s on 16 vCPUs (AMD EPYC).", "search for the lowest product with the learned potential PET-MAD and D3(BJ) (76 atoms): 332 s on 16 vCPUs (AMD EPYC).", "rev-vdW-DF2 single point in our DFT code, with a search for lower electronic states, 2 runs (72 to 76 atoms): 298 to 625 s each on 16 vCPUs (AMD EPYC, Intel Xeon).", "RPBE single point in our DFT code, with a search for lower electronic states, 2 runs (72 to 76 atoms): 253 to 416 s each on 16 vCPUs (AMD EPYC).", "rev-vdW-DF2 single point of a molecule in our DFT code, with a search for lower electronic states (4 atoms): 11 s on 8 vCPUs (AMD EPYC).", "RPBE single point of a molecule in our DFT code, with a search for lower electronic states (4 atoms): 7 s on 8 vCPUs (AMD EPYC).", "rev-vdW-DF2 single points on 3 structures in our DFT code, with a search for lower electronic states (76 atoms): 2,656 s on 16 vCPUs (Intel Xeon).", "RPBE single points on 3 structures in our DFT code, with a search for lower electronic states (76 atoms): 1,812 s on 16 vCPUs (Intel Xeon).", "r²SCAN+rVV10 force constants by finite differences in our DFT code, 4 runs (72 to 76 atoms): 345 to 3,254 s each on 16 vCPUs (AMD EPYC, Intel Xeon).", "r²SCAN+rVV10 force constants by finite differences in our DFT code (4 atoms): 47 s on 8 vCPUs (AMD EPYC)."]}